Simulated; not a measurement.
{"formula": "BaAgSi", "space_group": "P2_13", "property": "electric field gradients and quadrupole couplings", "method": {"name": "r²SCAN", "program": "dft", "known_error": "In our tests on 74 crystals, 83 quadrupole couplings of various elements lay typically 10% from the measured ones, and within 25% four times in five, though small ones can be far off."}, "notes": ["The gradients are for atoms at rest. Vzz is the tensor's principal value of largest size. A coupling is the size of eQVzz/h, for the isotope's tabulated quadrupole moment Q (Stone, IAEA, INDC(NDS)-0833, 2021)."], "caution": "Some of these results are doubtful; see the notes after them.", "values": {"sites": {"Ba": {"Vzz_1e21_V_per_m2": -2.11, "asymmetry": 0.0, "Vzz_axis": "along ⟨111⟩ (along its bonds to Ag and Si)", "isotope": "137Ba", "quadrupole_coupling_size_MHz": 12.0, "highest_NQR_line_MHz": 6.02}, "Ag": {"Vzz_1e21_V_per_m2": 15.2, "asymmetry": 0.0}, "Si": {"Vzz_1e21_V_per_m2": -0.41, "asymmetry": 0.0}}}, "structure": {"cell": {"a": 6.908}, "sites": [["Ba", "4a", 0.1097, 0.1097, 0.1097], ["Ag", "4a", 0.401, 0.401, 0.401], ["Si", "4a", 0.8283, 0.8283, 0.8283]], "relaxed_in": "r²SCAN", "starting_structure": "a guess, made by putting other elements into a known structure and scaling its cell"}, "ground_state": {"method": "r²SCAN", "program": "dft", "energy_above_hull_meV_per_atom": 90, "magnetic_order": "none"}, "notes_on_the_results": {"notes": ["Among the atoms of Ba, Vzz lies along 4 different directions.", "At Ag and Si, a coarser mesh of k-points may change the gradient by up to a quarter, or by 0.04 × 10²¹ V/m² where it is small."]}, "run_times": {"this_property": ["r²SCAN single point with electric field gradients (12 atoms, 9×9×9 k-mesh): 12 s on 16 vCPUs (AMD EPYC).", "r²SCAN single point with electric field gradients (12 atoms, 250 k-points): 20 s on 4 vCPUs (AMD EPYC).", "Together these used 4.5 vCPU-minutes."]}}